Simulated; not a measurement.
{"formula": "La8CoAg2", "space_group": "C2/m", "property": "magnetic moments under pressure", "method": {"name": "r²SCAN, from cells of slightly less and more volume with the shape and atoms relaxed, at 0 K", "program": "dft", "known_error": "In our tests of r²SCAN on three strongly magnetic metals, the net moment's fall with pressure was within 12% of the measured one in two of them, but three times too small in YFe₂, and in 29 crystals whose d ln m/d ln V was 1 or more, another meta-GGA found no magnetic order in half, and typically differed by a factor of two in the rest."}, "notes": ["The remaining notes are on the crystal's structure and ground state.", "r²SCAN puts the magnetic metals Cr, Fe and Co too low in energy beside many of their compounds, so one that has been made can seem unstable, most of all where that element is among its competing phases.", "r²SCAN can give a metal moments that are too large, or that the real one lacks, and can choose the wrong order."], "caution": "The crystal's structure or ground state is in some doubt; see the notes after the results.", "structure": {"cell": {"a": 19.376, "b": 3.973, "c": 9.399, "beta": 93.49}, "sites": [["La", "4i", 0.0893, 0, 0.5119], ["La", "4i", 0.1529, 0, 0.0029], ["La", "4i", 0.2793, 0, 0.6642], ["La", "4i", 0.4932, 0, 0.8071], ["Co", "2a", 0, 0, 0], ["Ag", "4i", 0.3355, 0, 0.2619]], "relaxed_in": "r²SCAN", "starting_structure": "a calculated one from the Alexandria database"}, "values": {"log_moment_slope_with_log_volume": 2.42, "hydrostatic_bulk_modulus_GPa": 28.7}, "ground_state": {"method": "r²SCAN", "program": "dft", "energy_above_hull_meV_per_atom": 50, "magnetic_order": "antiferromagnetic", "kind_of_order_is_decided_in_this_method": false}, "notes_on_the_results": {"notes": ["With 2% less and more volume (steps of 0.02 in ln V), and the shape and atoms relaxed, in the same magnetic order, the pressure changes by +0.58 and −0.57 GPa, which is a bulk modulus of 28.7 GPa. Each 1% of volume changes a by 0.41%, b by 0.31% and c by 0.27%, and the angles too.", "The integral of the spin density's size, which is 0.40 μB per atom, changes by −5.41% when squeezed and by +4.27% when stretched, so d ln m/d ln V is 2.42.", "The remaining notes are on the crystal's structure and ground state.", "The magnetic order is undecided, since the lowest states are too close to rank with confidence."]}, "run_times": {"this_property": ["r²SCAN relaxation in a fixed cell, 9 runs (22 atoms, 135 k-points, spin-polarised): from 3.6 min to 8.2 min (both of those: 3 steps) on 16 vCPUs (Intel Xeon), summing to 56 min."]}}